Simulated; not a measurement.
{"formula": "Ac2MnCrO6", "space_group": "Cmmm", "property": "magnetic ground state among collinear orders", "method": {"name": "r²SCAN+U (U = 1.7 eV on Mn and 1 eV on Cr)", "program": "dft", "known_error": "On oxides and halides with a U in our tests, it told rightly whether a magnet has a net moment or is an antiferromagnet in 158 of 184, missed measured ordered moments by 0.3 μB on average, and gave an order to 10 of 11 that really have none."}, "notes": ["The moments are spins alone, and a site's is that within a sphere whose radius is about 0.4 of its atom's shortest bond.", "A label such as O1 counts that element's sites, in the structure's order.", "The values with spin–orbit coupling rest on a further run, with no atom moved and the spins started along c. All the others leave it out.", "With a U, an order of the d orbitals can distort a crystal far more than it really does."], "caution": "Some of these results are doubtful; see the notes after them.", "values": {"magnetic_order": "antiferromagnetic", "kind_of_order_is_decided_in_this_method": false, "net_moment_μB_per_formula_unit": 0.0, "site_moments_μB": {"Mn": [3.28, -3.28], "Cr": [2.41, -2.41], "O1": [0.03, -0.03], "O4": [0.05, -0.05]}, "with_spin_orbit": {"sizes_of_spin_moments_μB": {"Mn": 3.28, "Cr": 2.41}}, "without_it_on_the_same_k_points": {"sizes_of_spin_moments_μB": {"Mn": 3.28, "Cr": 2.41}}, "list_of_orders": [{"order": "spins opposed in none of the Mn–Mn pairs at 3.95 Å, all of the Cr–Cr pairs at 3.95 Å, half of the Cr–Mn pairs at 3.97 Å and all of the Cr–Cr pairs at 5.61 Å", "energy_meV_per_magnetic_atom": -24}, {"order": "the ground state's order (spins opposed in none of the Mn–Mn pairs at 3.95 Å, none of the Cr–Cr pairs at 3.95 Å, half of the Cr–Mn pairs at 3.97 Å and all of the Cr–Cr pairs at 5.61 Å)", "energy_meV_per_magnetic_atom": -3.4}, {"order": "spins opposed in none of the Mn–Mn pairs at 3.95 Å, none of the Cr–Cr pairs at 3.95 Å, half of the Cr–Mn pairs at 3.97 Å and none of the Cr–Cr pairs at 5.61 Å", "energy_meV_per_magnetic_atom": -0.1}, {"order": "parallel spins", "energy_meV_per_magnetic_atom": 0}, {"order": "Cr opposed to Mn (spins opposed in none of the Mn–Mn pairs at 3.95 Å, none of the Cr–Cr pairs at 3.95 Å, all of the Cr–Mn pairs at 3.97 Å and none of the Cr–Cr pairs at 5.61 Å)", "energy_meV_per_magnetic_atom": 1.7}, {"order": "spins opposed in all of the Mn–Mn pairs at 3.95 Å, all of the Cr–Cr pairs at 3.95 Å, all of the Cr–Mn pairs at 3.97 Å and none of the Cr–Cr pairs at 5.61 Å", "energy_meV_per_magnetic_atom": 106}]}, "structure": {"cell": {"a": 7.743, "b": 8.127, "c": 3.946}, "sites": [["Mn", "2a", 0, 0, 0], ["Cr", "2b", 0.5, 0, 0], ["Ac", "4f", 0.25, 0.25, 0.5], ["O", "2c", 0.5, 0, 0.5], ["O", "2d", 0, 0, 0.5], ["O", "4g", 0.245, 0, 0], ["O", "4i", 0, 0.2578, 0]], "relaxed_in": "r²SCAN+U (U = 1.7 eV on Mn and 1 eV on Cr)", "starting_structure": "a calculated one from the Alexandria database"}, "ground_state": {"method": "r²SCAN+U", "program": "dft", "energy_above_hull_meV_per_atom": 32}, "notes_on_the_results": {"notes": ["By their coarse meshes of k-points, the list's energies can be several meV off.", "The crystal's relaxation began in space group P4/mmm with 10 atoms in the primitive cell, and didn't keep that symmetry.", "The magnetic order is undecided, since the lowest states are too close to rank with confidence. One of them has a net moment of 3.0 μB per formula unit, and the values are for another. Spins are opposed in all of the Cr–Mn pairs at 3.87 Å and in none of the Cr–Cr pairs at 3.95 Å. The spins form alternating (100) layers, 3.9 Å apart. In the usual tetragonal axes of the undistorted crystal, they are (110) layers. The pairs that O bridges at over 140° are Cr–O–Mn at 3.87 Å (180°) and 4.06 Å (180°), half opposed; Cr–O–Cr at 3.95 Å (180°), all parallel; and Mn–O–Mn at 3.95 Å (180°), all parallel.", "This is the lowest state found from 11 collinear starts. The list's distances and energies, per Mn or Cr atom, are from rougher runs with fewer k-points, on the structure relaxed from parallel spins. With the two compared states relaxed and with the full k-points, this state lies 32 meV per Mn or Cr atom below parallel spins. The order that is lowest in the list ends 9.5 meV per Mn or Cr atom above this one. The list leaves out further states, from +22 up.", "This order ends lower than in the list, after a relaxation that strains the crystal by up to 2.4% and shifts atoms by up to 0.06 Å.", "This order drops a symmetry axis through the Mn ions, whose partly filled d level can then take a filling of its orbitals that parallel spins may have missed. So its difference from parallel spins may not be a coupling of the spins, and the order is in doubt.", "The electrons with a U may settle in several states, and this is the lowest that a search found in this cell. The orbitals with a U have less symmetry than the starting structure, and the atoms were free to follow.", "The crystal comes out as a metal with its U, which suits insulators: a U favours moments, and an order of charges or orbitals that would open a gap can be missed."]}}